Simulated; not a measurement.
{"formula": "C17H13NO2", "space_group": "P2_1", "property": "relaxed structure and formation energy", "method": {"name": "r²SCAN+rVV10", "program": "dft", "known_error": "On molecular and organic crystals with hydrogen in our tests, none with a Hubbard U, it put 14 formation energies 0.1 eV per atom below their measured enthalpies, and made volumes 5% too small, on average. Its competing phases and elements may have used any of our builds. Put on one zero, their energies agreed within 0.13 meV per atom in nine of ten, but about one magnetic run in fifty ended in another state."}, "notes": ["The hull is built from a list of measured and predicted phases of these elements, in the same method. Most of those were relaxed by a learned potential and then loosely by DFT, which in a few left the potential's cell as it was.", "The formation energy leaves out zero-point energy, which matters with so much hydrogen.", "The cohesive energy is relative to free atoms, and not to free molecules.", "An organic compound can lie far above the hull and still keep, since its bonds change only over high barriers.", "The groups are judged by their atoms' distances, and leave out bonds to metals.", "A label such as C1 counts that element's sites, in the structure's order.", "The formation energy is relative to graphite, H₂ molecules, O₂ molecules and N₂ molecules.", "Our list of phases has no other structure of this formula, so none was compared.", "In a crystal of molecules, the gap in r²SCAN+rVV10 was typically 35 to 45% narrower than by G₀W₀ in our tests."], "caution": "Some of these results are doubtful; see the notes after them.", "structure": {"cell": {"a": 5.09, "b": 13.857, "c": 8.37, "beta": 101.45}, "sites": [["C", "2a", -0.0072, 0, 0.3035], ["C", "2a", -0.0666, 0.0559, 0.7521], ["C", "2a", 0.0611, 0.3389, 0.9264], ["C", "2a", 0.115, 0.6615, 0.6502], ["C", "2a", 0.1581, 0.8421, 0.2188], ["C", "2a", 0.1779, 0.9172, 0.3336], ["C", "2a", 0.2347, 0.4935, 0.8337], ["C", "2a", 0.2634, 0.4167, 0.9455], ["C", "2a", 0.3495, 0.7683, 0.2415], ["C", "2a", 0.4071, 0.6407, 0.7221], ["C", "2a", 0.4315, 0.5655, 0.852], ["C", "2a", 0.3243, 0.9856, 0.9077], ["C", "2a", 0.3845, 0.9148, 0.4714], ["C", "2a", 0.3507, 0.0622, 0.0188], ["C", "2a", 0.4835, 0.4127, 0.0736], ["C", "2a", 0.4307, 0.3402, 0.5056], ["C", "2a", 0.4477, 0.2666, 0.6215], ["H", "2a", 0.0237, 0.7028, 0.7374], ["H", "2a", 0.1719, 0.5636, 0.1469], ["H", "2a", 0.2072, 0.5392, 0.36], ["H", "2a", 0.0378, 0.1231, 0.7364], ["H", "2a", 0.0999, 0.7065, 0.5414], ["H", "2a", 0.2025, 0.1191, 0.008], ["H", "2a", 0.2713, 0.3394, 0.3979], ["H", "2a", 0.3049, 0.2076, 0.6027], ["H", "2a", 0.3357, 0.7133, 0.1481], ["H", "2a", 0.3929, 0.9722, 0.5597], ["H", "2a", 0.5144, 0.7061, 0.7696], ["H", "2a", 0.5064, 0.353, 0.1588], ["H", "2a", 0.5086, 0.6135, 0.6268], ["O", "2a", 0.0779, 0.2726, 1.0257], ["O", "2a", 0.1167, 0.9771, 0.7799], ["N", "2a", 0.0496, 0.0759, 0.3927]], "relaxed_in": "r²SCAN+rVV10", "before_relaxation": {"source": "a measured one from the Crystallography Open Database", "space_group": "P2_1", "cell": {"a": 5.034, "b": 13.964, "c": 9.025, "beta": 98.56}, "sites": [["C", "2a", 0.0105, 0, 0.2998], ["C", "2a", 0.0152, 0.0448, 0.7656], ["C", "2a", 0.0242, 0.332, 0.8956], ["C", "2a", 0.1108, 0.6595, 0.6662], ["C", "2a", 0.1827, 0.839, 0.2389], ["C", "2a", 0.1969, 0.9184, 0.3357], ["C", "2a", 0.2018, 0.4918, 0.8292], ["C", "2a", 0.2198, 0.4118, 0.9248], ["C", "2a", 0.368, 0.764, 0.2709], ["C", "2a", 0.3728, 0.6451, 0.7484], ["C", "2a", 0.3891, 0.565, 0.8576], ["C", "2a", 0.3908, 0.98, 0.9256], ["C", "2a", 0.3921, 0.9192, 0.4631], ["C", "2a", 0.4065, 0.0594, 0.0198], ["C", "2a", 0.4238, 0.4063, 0.0459], ["C", "2a", 0.4306, 0.3446, 0.5066], ["C", "2a", 0.4422, 0.2663, 0.6019], ["H", "2a", 0.0105, 0.6989, 0.7269], ["H", "2a", 0.0923, 0.5529, 0.1558], ["H", "2a", 0.0992, 0.5302, 0.3265], ["H", "2a", 0.1119, 0.1029, 0.7539], ["H", "2a", 0.1306, 0.6962, 0.5773], ["H", "2a", 0.2814, 0.1086, 0.0011], ["H", "2a", 0.3014, 0.3466, 0.4215], ["H", "2a", 0.3228, 0.2156, 0.5803], ["H", "2a", 0.3627, 0.7122, 0.2058], ["H", "2a", 0.402, 0.971, 0.5283], ["H", "2a", 0.4298, 0.7036, 0.8019], ["H", "2a", 0.4364, 0.3531, 0.1084], ["H", "2a", 0.4972, 0.6327, 0.6783], ["O", "2a", 0.0367, 0.2628, 0.9785], ["O", "2a", 0.2008, 0.9684, 0.8032], ["N", "2a", 0.0519, 0.076, 0.3813]]}}, "values": {"formation_energy_eV_per_atom": -0.098, "energy_above_hull_meV_per_atom": 200, "cohesive_energy_eV_per_atom": 5.31, "band_gap_eV": 2.04, "gap_is_direct": false, "least_direct_gap_eV": 2.05, "density_g_per_cm3": 1.51, "volume_Å3_per_atom": 8.77, "magnetic_order": "none", "covalent_groups_of_non_metals_per_formula_unit": {"C17H13NO2": 1}, "dimensions_of_bonding": 0, "is_polar": true, "nearest_neighbours_Å": {"C–H": 1.08, "C–O": 1.23, "C–N": 1.29, "C–C": 1.38}, "neighbours": {"C1": "1 N at 1.29 Å and 2 C at 1.46 and 1.47 Å", "C2": "3 H at 1.09 Å and 1 O at 1.42 Å", "C3 and C12": "1 O at 1.23 to 1.35 Å and 2 C at 1.39 to 1.48 Å", "C4": "2 H at 1.09 and 1.10 Å (107° apart), 1 N at 1.45 Å and 1 C at 1.52 Å (N–C–C 114°)", "C5, C6, C7, C8 and C11": "3 C at 1.39 to 1.49 Å", "C9, C13, C14, C15, C16 and C17": "1 H at 1.08 to 1.09 Å and 2 C at 1.38 to 1.40 Å (C–C–C 120 to 121°)", "C10": "2 H at 1.09 and 1.10 Å (106° apart) and 2 C at 1.49 and 1.52 Å (C–C–C 111°)", "H1, H2, H3, H4, H5, H6, H7, H8, H9, H10, H11, H12 and H13": "1 C at 1.08 to 1.10 Å", "O1": "1 C at 1.23 Å", "O2": "2 C at 1.35 and 1.42 Å (117° apart)", "N": "2 C at 1.29 and 1.45 Å (118° apart)"}, "lowest_mixture_of_other_formulas": [{"formula": "C", "share_of_atoms": 0.47}, {"formula": "CH4", "space_group": "I-43m", "share_of_atoms": 0.227, "formation_energy_eV_per_atom": -0.258, "structure_is_from": "the Materials Project"}, {"formula": "NH3·H2O", "space_group": "Pbca", "share_of_atoms": 0.212, "formation_energy_eV_per_atom": -0.675}, {"formula": "H2O", "space_group": "R-3", "share_of_atoms": 0.091, "formation_energy_eV_per_atom": -1.067, "structure_is_from": "the Materials Project"}], "energy_above_that_mixture_meV_per_atom": 200}, "measured": ["Measured at an unlisted temperature: a = 5.034 Å, b = 13.964 Å, c = 9.025 Å and β = 98.56° (Zeitschrift für Kristallographie - New Crystal Structures 218, 83, 2003; COD 8100279). The relaxed volume is 7.8% smaller. In the measured cell, the relaxed fractional coordinates put the farthest atom 0.59 Å from its measured place."], "notes_on_the_results": {"notes": ["DFT reaches this structure both by itself and after a learned potential has taken the relaxation's first steps. No distortion of lower symmetry was looked for, except any that an order of spins or orbitals brings, so the crystal may be unstable against one.", "The crystal's relaxation moved far from the starting structure.", "Its volume ends 8% smaller and its cell's c ends 7% shorter than in the measured structure from which it began. The calculation leaves out thermal and zero-point expansion.", "The strongest bonds, judged by their lengths, form separate C₁₇H₁₃O₂N groups, and the shortest contact between those is H–H at 2.13 Å. Between atoms other than H it is C–N at 3.19 Å.", "No moments survive from a start with parallel spins.", "The band gap is indirect, from the zone-boundary point k = (0, 0, 0.5) to Γ. The least direct gap lies at Γ. Here k is in the reciprocal axes of the conventional cell."]}, "run_times": {"relaxation_and_ground_state": ["The learned potential PET-MAD, first guess at the structure, which DFT may not use (66 atoms): 47 s on 4 vCPUs (AMD EPYC).", "r²SCAN+rVV10 single point, 2 runs (66 atoms, 16 k-points, spin-polarised): 37 to 44 s each on 16 vCPUs (Intel Xeon).", "r²SCAN+rVV10 relaxation, 5 runs (66 atoms): from 17 s (12 k-points, 2 steps) to 74 s (12 k-points, 16 steps) on 16 vCPUs (Intel Xeon), summing to 3.9 min.", "r²SCAN+rVV10 single point with band energies, 2 runs (66 atoms, 20 k-points): 44 s (bands at 55 k-points) and 47 s (bands at 32 k-points) on 16 vCPUs (Intel Xeon).", "Together these used 1.8 vCPU-hours."]}}